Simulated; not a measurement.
{"material": "amorphous Ta₀.₈Sc₀.₂O₂.₃ on GaN", "family": "amorphous insulators on GaN and silicon carbide", "design": {"channel": "GaN", "host": "Ta", "guest": "Sc", "share": 0.2, "nitrogen": 0}, "what": "one periodic stack of amorphous Ta₀.₈Sc₀.₂O₂.₃ and GaN(0001), with two interfaces", "formula": "Ga120Sc6Ta24H18N120O78", "method": "Quenched from the melt with the learned potential PET-MAD, and partly relaxed in r²SCAN with the channel's inner planes held. The barriers use this stack's line-up, HSE06 edges for the channel, and dielectric-dependent PBE0 edges for the vibrating glass. The channel is two mirrored halves, whose backs are capped with hydrogen and face each other across a gap.", "check_against_measurements": {"summary": "Barriers for holes were compared with 18 photoemission values from three groups, mostly of simple oxides on GaN. A change of insulator within one group's values was 0.63 eV off, against 1.03 eV for predicting no change, but among the metal oxides alone it was hardly better than predicting no change. Barriers for electrons failed the same check (1.6 eV off, no better than no change), and oxynitrides, the interface's own dipole and the other properties are unchecked.", "properties": {"barrier for holes": {"bar": "missed, with an error in a change of 0.63 eV, where 0.5 was allowed and predicting no change gives 1.03", "least_change_taken_as_resolved": "0.65 eV"}}, "failed": {"barrier for electrons": "an error in a change of 1.63 eV, against a bar of 0.50 and 1.60 for predicting no change"}}, "known_limit": "Against 12 measured cases on GaN and SiC, ten of this method's conduction edges were within about 0.8 eV, as often high as low. MgO's was about 3 eV too low, and that of an oxide of Al and Ti 1.5 eV too high. So a change in the barrier for electrons between insulators was no better than predicting none.", "caveats": ["By our own rule, a cell is partly crystallised if its cations' strongest Bragg peak is over half a perfect crystal's. Glassy ones have 0.15 to 0.4 of it, and some lie between.", "The hybrid's gaps of these glasses can miss those of real films by about 2 eV either way. Silica's is 9.9 eV against a measured 8.9 (Afanas'ev and Stesmans, 2000), and MgO's barriers on GaN are 2.3 eV for holes and 0.1 for electrons, against a measured 1.2 and 2.8 (Supardan and colleagues, 2019)."], "against_photoemission": "This very pair wasn't compared. In the check's Ta₂O₅ on GaN, the insulator's conduction edge over the channel's valence edge is 0.78 eV above one group's measured value, and the barrier for holes is 0.44 eV above one group's measured value. This design may miss by another amount.", "quench_ps": 13.8, "partly_crystallised": false, "strongest_bragg_peak_of_the_cations": 0.323, "barriers_ev": {"electrons": 1.044, "holes": 1.518}, "r2scan_gap_at_one_k_point_ev": 2.369, "largest_force_left_ev_angstrom": 0.08, "structure_from_learned_potential": {"lattice_angstrom": [[9.567, 5.524, 0.0], [-9.567, 5.524, 0.0], [0.0, 0.0, 46.811]], "sites_fractional": [["Ga", 0.0022, 0.5064, 0.5989], ["Ga", 0.172, 0.8375, 0.5989], ["Ga", 0.0058, 0.0038, 0.599], ["Ga", 0.1675, 0.337, 0.6004], ["Ga", 0.3349, 0.6667, 0.6006], ["Ga", 0.3378, 0.1667, 0.599], ["Ga", 0.5076, 0.5013, 0.5996], ["Ga", 0.6719, 0.8327, 0.5998], ["Ga", 0.5029, 0.9985, 0.6005], ["Ga", 0.6722, 0.3328, 0.6], ["Ga", 0.8409, 0.6726, 0.5954], ["Ga", 0.8351, 0.1647, 0.5977], ["N", 0.1711, 0.6702, 0.5854], ["N", 0.3382, 0.001, 0.5851], ["N", 0.172, 0.1735, 0.5861], ["N", 0.3387, 0.5012, 0.5872], ["N", 0.5037, 0.8303, 0.5864], ["N", 0.5055, 0.3337, 0.5867], ["N", 0.6698, 0.6667, 0.5845], ["N", 0.8376, 0.9994, 0.5856], ["N", 0.6679, 0.1654, 0.5856], ["N", 0.8343, 0.5003, 0.5852], ["N", 0.0084, 0.8402, 0.5843], ["N", 0.0005, 0.3364, 0.5859], ["Ga", 0.1676, 0.6675, 0.5439], ["Ga", 0.3341, 0.9999, 0.5439], ["Ga", 0.1675, 0.168, 0.5443], ["Ga", 0.3342, 0.5004, 0.5447], ["Ga", 0.5003, 0.8327, 0.5446], ["Ga", 0.5009, 0.3334, 0.5444], ["Ga", 0.6663, 0.6667, 0.5434], ["Ga", 0.8337, 0.9993, 0.5439], ["Ga", 0.666, 0.1661, 0.5441], ["Ga", 0.8332, 0.4991, 0.5436], ["Ga", 0.002, 0.835, 0.5432], ["Ga", 0.0003, 0.3339, 0.5441], ["N", 0.0, 0.5, 0.5302], ["N", 0.1667, 0.8333, 0.5302], ["N", 0.0, 0.0, 0.5302], ["N", 0.1667, 0.3333, 0.5302], ["N", 0.3333, 0.6667, 0.5302], ["N", 0.3333, 0.1667, 0.5302], ["N", 0.5, 0.5, 0.5302], ["N", 0.6667, 0.8333, 0.5302], ["N", 0.5, 0.0, 0.5302], ["N", 0.6667, 0.3333, 0.5302], ["N", 0.8333, 0.6667, 0.5302], ["N", 0.8333, 0.1667, 0.5302], ["Ga", 0.0, 0.5, 0.4884], ["Ga", 0.1667, 0.8333, 0.4884], ["Ga", 0.0, 0.0, 0.4884], ["Ga", 0.1667, 0.3333, 0.4884], ["Ga", 0.3333, 0.6667, 0.4884], ["Ga", 0.3333, 0.1667, 0.4884], ["Ga", 0.5, 0.5, 0.4884], ["Ga", 0.6667, 0.8333, 0.4884], ["Ga", 0.5, 0.0, 0.4884], ["Ga", 0.6667, 0.3333, 0.4884], ["Ga", 0.8333, 0.6667, 0.4884], ["Ga", 0.8333, 0.1667, 0.4884], ["N", 0.1667, 0.6667, 0.4747], ["N", 0.3333, 1.0, 0.4747], ["N", 0.1667, 0.1667, 0.4747], ["N", 0.3333, 0.5, 0.4747], ["N", 0.5, 0.8333, 0.4747], ["N", 0.5, 0.3333, 0.4747], ["N", 0.6667, 0.6667, 0.4747], ["N", 0.8333, 1.0, 0.4747], ["N", 0.6667, 0.1667, 0.4747], ["N", 0.8333, 0.5, 0.4747], ["N", 0.0, 0.8333, 0.4747], ["N", 1.0, 0.3333, 0.4747], ["Ga", 0.1667, 0.6667, 0.4329], ["Ga", 0.3333, 1.0, 0.4329], ["Ga", 0.1667, 0.1667, 0.4329], ["Ga", 0.3333, 0.5, 0.4329], ["Ga", 0.5, 0.8333, 0.4329], ["Ga", 0.5, 0.3333, 0.4329], ["Ga", 0.6667, 0.6667, 0.4329], ["Ga", 0.8333, 1.0, 0.4329], ["Ga", 0.6667, 0.1667, 0.4329], ["Ga", 0.8333, 0.5, 0.4329], ["Ga", 0.0, 0.8333, 0.4329], ["Ga", 1.0, 0.3333, 0.4329], ["N", 0.0, 0.5, 0.4193], ["N", 0.1667, 0.8333, 0.4193], ["N", 0.0, 0.0, 0.4193], ["N", 0.1667, 0.3333, 0.4193], ["N", 0.3333, 0.6667, 0.4193], ["N", 0.3333, 0.1667, 0.4193], ["N", 0.5, 0.5, 0.4193], ["N", 0.6667, 0.8333, 0.4193], ["N", 0.5, 0.0, 0.4193], ["N", 0.6667, 0.3333, 0.4193], ["N", 0.8333, 0.6667, 0.4193], ["N", 0.8333, 0.1667, 0.4193], ["Ga", 0.0, 0.5, 0.3774], ["Ga", 0.1667, 0.8333, 0.3774], ["Ga", 0.0, 0.0, 0.3774], ["Ga", 0.1667, 0.3333, 0.3774], ["Ga", 0.3333, 0.6667, 0.3774], ["Ga", 0.3333, 0.1667, 0.3774], ["Ga", 0.5, 0.5, 0.3774], ["Ga", 0.6667, 0.8333, 0.3774], ["Ga", 0.5, 0.0, 0.3774], ["Ga", 0.6667, 0.3333, 0.3774], ["Ga", 0.8333, 0.6667, 0.3774], ["Ga", 0.8333, 0.1667, 0.3774], ["N", 0.1667, 0.6667, 0.3638], ["N", 0.3333, 1.0, 0.3638], ["N", 0.1667, 0.1667, 0.3638], ["N", 0.3333, 0.5, 0.3638], ["N", 0.5, 0.8333, 0.3638], ["N", 0.5, 0.3333, 0.3638], ["N", 0.6667, 0.6667, 0.3638], ["N", 0.8333, 1.0, 0.3638], ["N", 0.6667, 0.1667, 0.3638], ["N", 0.8333, 0.5, 0.3638], ["N", 0.0, 0.8333, 0.3638], ["N", 1.0, 0.3333, 0.3638], ["H", 0.3333, 1.0, 0.342], ["H", 0.1667, 0.1667, 0.342], ["H", 0.3333, 0.5, 0.342], ["H", 0.5, 0.8333, 0.342], ["H", 0.6667, 0.6667, 0.342], ["H", 0.6667, 0.1667, 0.342], ["H", 0.8333, 0.5, 0.342], ["H", 0.0, 0.8333, 0.342], ["H", 1.0, 0.3333, 0.342], ["Ga", 0.9944, 0.4952, 0.9984], ["Ga", 0.1633, 0.8324, 0.0004], ["Ga", 0.9935, 0.9953, 0.0009], ["Ga", 0.1643, 0.3345, 0.9998], ["Ga", 0.3306, 0.6686, 0.0021], ["Ga", 0.3335, 0.1648, 0.9987], ["Ga", 0.4954, 0.4983, 0.0001], ["Ga", 0.6606, 0.8338, 0.0018], ["Ga", 0.4968, 0.9985, 0.0001], ["Ga", 0.664, 0.3302, 0.001], ["Ga", 0.8294, 0.6629, 0.0014], ["Ga", 0.8319, 0.1663, 0.001], ["N", 0.1596, 0.6633, 0.013], ["N", 0.3297, 0.9978, 0.0137], ["N", 0.1647, 0.1655, 0.0117], ["N", 0.3298, 0.4994, 0.0144], ["N", 0.4936, 0.8333, 0.0155], ["N", 0.4974, 0.3334, 0.0137], ["N", 0.6627, 0.6658, 0.0132], ["N", 0.831, 0.0, 0.0145], ["N", 0.6653, 0.1645, 0.0144], ["N", 0.8305, 0.4971, 0.0141], ["N", 0.9964, 0.8304, 0.0147], ["N", 0.998, 0.3318, 0.0138], ["Ga", 0.1651, 0.666, 0.0551], ["Ga", 0.3331, 0.9998, 0.0552], ["Ga", 0.167, 0.1668, 0.0546], ["Ga", 0.333, 0.4998, 0.0557], ["Ga", 0.4991, 0.8338, 0.0563], ["Ga", 0.4996, 0.3333, 0.0553], ["Ga", 0.6661, 0.6664, 0.0554], ["Ga", 0.8334, 0.0004, 0.0558], ["Ga", 0.6666, 0.1662, 0.0557], ["Ga", 0.8335, 0.4995, 0.0555], ["Ga", 0.9999, 0.8329, 0.0558], ["Ga", 0.9999, 0.3335, 0.0553], ["N", 0.0, 0.5, 0.0692], ["N", 0.1667, 0.8333, 0.0692], ["N", 0.0, 0.0, 0.0692], ["N", 0.1667, 0.3333, 0.0692], ["N", 0.3333, 0.6667, 0.0692], ["N", 0.3333, 0.1667, 0.0692], ["N", 0.5, 0.5, 0.0692], ["N", 0.6667, 0.8333, 0.0692], ["N", 0.5, 0.0, 0.0692], ["N", 0.6667, 0.3333, 0.0692], ["N", 0.8333, 0.6667, 0.0692], ["N", 0.8333, 0.1667, 0.0692], ["Ga", 0.0, 0.5, 0.111], ["Ga", 0.1667, 0.8333, 0.111], ["Ga", 0.0, 0.0, 0.111], ["Ga", 0.1667, 0.3333, 0.111], ["Ga", 0.3333, 0.6667, 0.111], ["Ga", 0.3333, 0.1667, 0.111], ["Ga", 0.5, 0.5, 0.111], ["Ga", 0.6667, 0.8333, 0.111], ["Ga", 0.5, 0.0, 0.111], ["Ga", 0.6667, 0.3333, 0.111], ["Ga", 0.8333, 0.6667, 0.111], ["Ga", 0.8333, 0.1667, 0.111], ["N", 0.1667, 0.6667, 0.1246], ["N", 0.3333, 1.0, 0.1246], ["N", 0.1667, 0.1667, 0.1246], ["N", 0.3333, 0.5, 0.1246], ["N", 0.5, 0.8333, 0.1246], ["N", 0.5, 0.3333, 0.1246], ["N", 0.6667, 0.6667, 0.1246], ["N", 0.8333, 1.0, 0.1246], ["N", 0.6667, 0.1667, 0.1246], ["N", 0.8333, 0.5, 0.1246], ["N", 0.0, 0.8333, 0.1246], ["N", 1.0, 0.3333, 0.1246], ["Ga", 0.1667, 0.6667, 0.1664], ["Ga", 0.3333, 1.0, 0.1664], ["Ga", 0.1667, 0.1667, 0.1664], ["Ga", 0.3333, 0.5, 0.1664], ["Ga", 0.5, 0.8333, 0.1664], ["Ga", 0.5, 0.3333, 0.1664], ["Ga", 0.6667, 0.6667, 0.1664], ["Ga", 0.8333, 1.0, 0.1664], ["Ga", 0.6667, 0.1667, 0.1664], ["Ga", 0.8333, 0.5, 0.1664], ["Ga", 0.0, 0.8333, 0.1664], ["Ga", 1.0, 0.3333, 0.1664], ["N", 0.0, 0.5, 0.1801], ["N", 0.1667, 0.8333, 0.1801], ["N", 0.0, 0.0, 0.1801], ["N", 0.1667, 0.3333, 0.1801], ["N", 0.3333, 0.6667, 0.1801], ["N", 0.3333, 0.1667, 0.1801], ["N", 0.5, 0.5, 0.1801], ["N", 0.6667, 0.8333, 0.1801], ["N", 0.5, 0.0, 0.1801], ["N", 0.6667, 0.3333, 0.1801], ["N", 0.8333, 0.6667, 0.1801], ["N", 0.8333, 0.1667, 0.1801], ["Ga", 0.0, 0.5, 0.2219], ["Ga", 0.1667, 0.8333, 0.2219], ["Ga", 0.0, 0.0, 0.2219], ["Ga", 0.1667, 0.3333, 0.2219], ["Ga", 0.3333, 0.6667, 0.2219], ["Ga", 0.3333, 0.1667, 0.2219], ["Ga", 0.5, 0.5, 0.2219], ["Ga", 0.6667, 0.8333, 0.2219], ["Ga", 0.5, 0.0, 0.2219], ["Ga", 0.6667, 0.3333, 0.2219], ["Ga", 0.8333, 0.6667, 0.2219], ["Ga", 0.8333, 0.1667, 0.2219], ["N", 0.1667, 0.6667, 0.2356], ["N", 0.3333, 1.0, 0.2356], ["N", 0.1667, 0.1667, 0.2356], ["N", 0.3333, 0.5, 0.2356], ["N", 0.5, 0.8333, 0.2356], ["N", 0.5, 0.3333, 0.2356], ["N", 0.6667, 0.6667, 0.2356], ["N", 0.8333, 1.0, 0.2356], ["N", 0.6667, 0.1667, 0.2356], ["N", 0.8333, 0.5, 0.2356], ["N", 0.0, 0.8333, 0.2356], ["N", 1.0, 0.3333, 0.2356], ["H", 0.3333, 1.0, 0.2574], ["H", 0.1667, 0.1667, 0.2574], ["H", 0.3333, 0.5, 0.2574], ["H", 0.5, 0.8333, 0.2574], ["H", 0.6667, 0.6667, 0.2574], ["H", 0.6667, 0.1667, 0.2574], ["H", 0.8333, 0.5, 0.2574], ["H", 0.0, 0.8333, 0.2574], ["H", 1.0, 0.3333, 0.2574], ["O", 0.9833, 0.0807, 0.8497], ["O", 0.2023, 0.8277, 0.8914], ["Ta", 0.5122, 0.1843, 0.936], ["Ta", 0.6466, 0.018, 0.8345], ["Ta", 0.9928, 0.6908, 0.6656], ["Sc", 0.492, 0.6634, 0.7914], ["O", 0.8835, 0.3725, 0.9096], ["Ta", 0.9817, 0.2251, 0.829], ["O", 0.8003, 0.22, 0.8415], ["O", 0.7159, 0.9177, 0.8546], ["O", 0.4665, 0.3046, 0.7765], ["Ta", 0.1411, 0.4991, 0.6631], ["O", 0.5458, 0.0851, 0.8019], ["O", 0.84, 0.1642, 0.9598], ["O", 0.1413, 0.9351, 0.8507], ["O", 0.4486, 0.4575, 0.7108], ["O", 0.3957, 0.4093, 0.8699], ["O", 0.4471, 0.1901, 0.8482], ["O", 0.231, 0.2653, 0.7499], ["O", 0.3687, 0.1661, 0.9606], ["Ta", 0.1496, 0.9265, 0.8096], ["O", 0.6362, 0.8652, 0.9651], ["O", 0.208, 0.1733, 0.6881], ["O", 0.1317, 0.6614, 0.6832], ["O", 0.2804, 0.6232, 0.8509], ["O", 0.0126, 0.5444, 0.6379], ["O", 0.9499, 0.3605, 0.6788], ["O", 0.1636, 0.3663, 0.9601], ["O", 0.5532, 0.5122, 0.639], ["O", 0.0469, 0.8616, 0.6837], ["Sc", 0.3489, 0.8388, 0.662], ["O", 0.1695, 0.4518, 0.9114], ["O", 0.9248, 0.6611, 0.9116], ["Sc", 0.8329, 0.424, 0.8378], ["O", 0.9583, 0.948, 0.9627], ["O", 0.3989, 0.1462, 0.901], ["Sc", 0.3447, 0.996, 0.8678], ["O", 0.8252, 0.0503, 0.8089], ["O", 0.296, 0.868, 0.8255], ["O", 0.7526, 0.387, 0.7983], ["O", 0.8663, 0.6982, 0.6344], ["O", 0.2446, 0.1316, 0.8101], ["O", 0.6818, 0.727, 0.8074], ["Ta", 0.3325, 0.274, 0.7172], ["O", 0.4171, 0.6029, 0.906], ["Ta", 0.2858, 0.2905, 0.7895], ["O", 0.6638, 0.3233, 0.9618], ["O", 0.8754, 0.801, 0.8576], ["O", 0.5231, 0.9944, 0.862], ["O", 0.1508, 0.3708, 0.6387], ["O", 0.4308, 0.1819, 0.7224], ["O", 0.6506, 0.1225, 0.6917], ["O", 0.4547, 0.8245, 0.6991], ["O", 0.823, 0.1433, 0.6374], ["O", 0.6375, 0.197, 0.7453], ["Ta", 0.4529, 0.6558, 0.7096], ["O", 0.3001, 0.6544, 0.6403], ["O", 0.5346, 0.8587, 0.8077], ["Ta", 0.9873, 0.8196, 0.9426], ["O", 0.0141, 0.9166, 0.9064], ["O", 0.342, 0.9845, 0.689], ["Ta", 0.9891, 0.3228, 0.9313], ["O", 0.2707, 0.5293, 0.6937], ["Ta", 0.6814, 0.0111, 0.9394], ["Ta", 0.2782, 0.4885, 0.8754], ["O", 0.4575, 0.9287, 0.7487], ["Sc", 0.8106, 0.4744, 0.9339], ["Ta", 0.1501, 0.6343, 0.8217], ["O", 0.3795, 0.4683, 0.805], ["O", 0.6227, 0.7023, 0.6914], ["Ta", 0.6951, 0.6601, 0.6581], ["O", 0.3324, 0.1431, 0.6378], ["O", 0.476, 0.6667, 0.7487], ["Ta", 0.6006, 0.2497, 0.7797], ["O", 0.7253, 0.9237, 0.9116], ["O", 0.2662, 0.9519, 0.7765], ["O", 0.0077, 0.6152, 0.8547], ["O", 0.3314, 0.6706, 0.9623], ["O", 0.6204, 0.1134, 0.916], ["O", 0.4942, 0.9725, 0.6385], ["O", 0.5176, 0.0272, 0.9612], ["Ta", 0.8277, 0.8768, 0.8253], ["O", 0.9654, 0.4594, 0.9598], ["Ta", 0.7762, 0.2378, 0.6625], ["Ta", 0.4904, 0.0432, 0.7153], ["O", 0.4623, 0.4988, 0.9611], ["Ta", 0.0258, 0.7696, 0.8779], ["Ta", 0.5103, 0.3255, 0.8755], ["O", 0.6973, 0.8064, 0.6379], ["Ta", 0.392, 0.8875, 0.7869], ["O", 0.056, 0.7166, 0.804], ["O", 0.8396, 0.6533, 0.9616], ["O", 0.6863, 0.4347, 0.8593], ["O", 0.9769, 0.9099, 0.8], ["O", 0.9673, 0.1711, 0.9107], ["O", 0.1425, 0.837, 0.9607], ["Sc", 0.8951, 0.9904, 0.8884], ["O", 0.6076, 0.3682, 0.914], ["O", 0.1155, 0.3425, 0.8588], ["O", 0.8131, 0.6022, 0.6822], ["O", 0.1017, 0.2622, 0.7982], ["Ta", 0.1795, 0.0268, 0.6608], ["O", 0.0422, 0.02, 0.6379], ["O", 0.707, 0.3241, 0.6394], ["Ta", 0.3348, 0.532, 0.942], ["O", 0.2871, 0.6824, 0.7897], ["O", 0.1713, 0.8484, 0.6395], ["O", 0.0246, 0.4431, 0.8185]]}, "structure_after_r2scan": {"lattice_angstrom": [[9.567, 5.524, 0.0], [-9.567, 5.524, 0.0], [0.0, 0.0, 46.811]], "sites_fractional": [["Ga", 0.0028, 0.5061, 0.5985], ["Ga", 0.1722, 0.8375, 0.5989], ["Ga", 0.0077, 0.0044, 0.6002], ["Ga", 0.168, 0.3366, 0.6002], ["Ga", 0.3349, 0.6662, 0.6001], ["Ga", 0.3382, 0.1661, 0.5993], ["Ga", 0.508, 0.5007, 0.5994], ["Ga", 0.6725, 0.8325, 0.5998], ["Ga", 0.5027, 0.9977, 0.6001], ["Ga", 0.6727, 0.3323, 0.6001], ["Ga", 0.8411, 0.6726, 0.5955], ["Ga", 0.8355, 0.1645, 0.5975], ["N", 0.1713, 0.6704, 0.5851], ["N", 0.3382, 0.0008, 0.585], ["N", 0.1726, 0.1731, 0.5862], ["N", 0.3393, 0.5008, 0.5869], ["N", 0.5044, 0.8299, 0.5862], ["N", 0.5061, 0.3332, 0.5867], ["N", 0.6703, 0.6665, 0.5844], ["N", 0.8391, 0.9992, 0.5859], ["N", 0.6684, 0.1652, 0.5855], ["N", 0.8345, 0.5004, 0.5851], ["N", 0.0087, 0.8408, 0.5846], ["N", 0.0012, 0.3364, 0.5858], ["Ga", 0.1676, 0.6677, 0.5438], ["Ga", 0.3341, 0.9999, 0.5439], ["Ga", 0.1675, 0.1678, 0.5444], ["Ga", 0.3342, 0.5003, 0.5446], ["Ga", 0.5005, 0.8328, 0.5445], ["Ga", 0.501, 0.3332, 0.5444], ["Ga", 0.6664, 0.6667, 0.5434], ["Ga", 0.8341, 0.9992, 0.5441], ["Ga", 0.6661, 0.1662, 0.544], ["Ga", 0.8331, 0.4992, 0.5436], ["Ga", 0.0022, 0.8355, 0.5434], ["Ga", 0.0004, 0.334, 0.544], ["N", 0.0, 0.5, 0.5302], ["N", 0.1667, 0.8333, 0.5302], ["N", 0.0, 0.0, 0.5302], ["N", 0.1667, 0.3333, 0.5302], ["N", 0.3333, 0.6667, 0.5302], ["N", 0.3333, 0.1667, 0.5302], ["N", 0.5, 0.5, 0.5302], ["N", 0.6667, 0.8333, 0.5302], ["N", 0.5, 0.0, 0.5302], ["N", 0.6667, 0.3333, 0.5302], ["N", 0.8333, 0.6667, 0.5302], ["N", 0.8333, 0.1667, 0.5302], ["Ga", 0.0, 0.5, 0.4884], ["Ga", 0.1667, 0.8333, 0.4884], ["Ga", 0.0, 0.0, 0.4884], ["Ga", 0.1667, 0.3333, 0.4884], ["Ga", 0.3333, 0.6667, 0.4884], ["Ga", 0.3333, 0.1667, 0.4884], ["Ga", 0.5, 0.5, 0.4884], ["Ga", 0.6667, 0.8333, 0.4884], ["Ga", 0.5, 0.0, 0.4884], ["Ga", 0.6667, 0.3333, 0.4884], ["Ga", 0.8333, 0.6667, 0.4884], ["Ga", 0.8333, 0.1667, 0.4884], ["N", 0.1667, 0.6667, 0.4747], ["N", 0.3333, 1.0, 0.4747], ["N", 0.1667, 0.1667, 0.4747], ["N", 0.3333, 0.5, 0.4747], ["N", 0.5, 0.8333, 0.4747], ["N", 0.5, 0.3333, 0.4747], ["N", 0.6667, 0.6667, 0.4747], ["N", 0.8333, 1.0, 0.4747], ["N", 0.6667, 0.1667, 0.4747], ["N", 0.8333, 0.5, 0.4747], ["N", 0.0, 0.8333, 0.4747], ["N", 1.0, 0.3333, 0.4747], ["Ga", 0.1667, 0.6667, 0.4329], ["Ga", 0.3333, 1.0, 0.4329], ["Ga", 0.1667, 0.1667, 0.4329], ["Ga", 0.3333, 0.5, 0.4329], ["Ga", 0.5, 0.8333, 0.4329], ["Ga", 0.5, 0.3333, 0.4329], ["Ga", 0.6667, 0.6667, 0.4329], ["Ga", 0.8333, 1.0, 0.4329], ["Ga", 0.6667, 0.1667, 0.4329], ["Ga", 0.8333, 0.5, 0.4329], ["Ga", 0.0, 0.8333, 0.4329], ["Ga", 1.0, 0.3333, 0.4329], ["N", 0.0, 0.5, 0.4193], ["N", 0.1667, 0.8333, 0.4193], ["N", 0.0, 0.0, 0.4193], ["N", 0.1667, 0.3333, 0.4193], ["N", 0.3333, 0.6667, 0.4193], ["N", 0.3333, 0.1667, 0.4193], ["N", 0.5, 0.5, 0.4193], ["N", 0.6667, 0.8333, 0.4193], ["N", 0.5, 0.0, 0.4193], ["N", 0.6667, 0.3333, 0.4193], ["N", 0.8333, 0.6667, 0.4193], ["N", 0.8333, 0.1667, 0.4193], ["Ga", 0.0, 0.5, 0.3774], ["Ga", 0.1667, 0.8333, 0.3774], ["Ga", 0.0, 0.0, 0.3774], ["Ga", 0.1667, 0.3333, 0.3774], ["Ga", 0.3333, 0.6667, 0.3774], ["Ga", 0.3333, 0.1667, 0.3774], ["Ga", 0.5, 0.5, 0.3774], ["Ga", 0.6667, 0.8333, 0.3774], ["Ga", 0.5, 0.0, 0.3774], ["Ga", 0.6667, 0.3333, 0.3774], ["Ga", 0.8333, 0.6667, 0.3774], ["Ga", 0.8333, 0.1667, 0.3774], ["N", 0.1667, 0.6667, 0.3638], ["N", 0.3333, 1.0, 0.3638], ["N", 0.1667, 0.1667, 0.3638], ["N", 0.3333, 0.5, 0.3638], ["N", 0.5, 0.8333, 0.3638], ["N", 0.5, 0.3333, 0.3638], ["N", 0.6667, 0.6667, 0.3638], ["N", 0.8333, 1.0, 0.3638], ["N", 0.6667, 0.1667, 0.3638], ["N", 0.8333, 0.5, 0.3638], ["N", 0.0, 0.8333, 0.3638], ["N", 1.0, 0.3333, 0.3638], ["H", 0.3333, 1.0, 0.342], ["H", 0.1667, 0.1667, 0.342], ["H", 0.3333, 0.5, 0.342], ["H", 0.5, 0.8333, 0.342], ["H", 0.6667, 0.6667, 0.342], ["H", 0.6667, 0.1667, 0.342], ["H", 0.8333, 0.5, 0.342], ["H", 0.0, 0.8333, 0.342], ["H", 1.0, 0.3333, 0.342], ["Ga", 0.993, 0.4949, 0.9988], ["Ga", 0.1622, 0.8329, 0.9996], ["Ga", 0.9928, 0.9961, 0.0009], ["Ga", 0.1611, 0.3334, 0.0005], ["Ga", 0.3289, 0.6682, 0.0019], ["Ga", 0.3331, 0.1645, 0.9984], ["Ga", 0.4932, 0.4985, 0.9995], ["Ga", 0.6625, 0.8374, 0.001], ["Ga", 0.4982, 0.9994, 0.9988], ["Ga", 0.6625, 0.3302, 0.0008], ["Ga", 0.8285, 0.6638, 0.0012], ["Ga", 0.8295, 0.1665, 0.0018], ["N", 0.1585, 0.6641, 0.0128], ["N", 0.3299, 0.9973, 0.0131], ["N", 0.1647, 0.1656, 0.0118], ["N", 0.3284, 0.4993, 0.0143], ["N", 0.4937, 0.8335, 0.0146], ["N", 0.4963, 0.3341, 0.0133], ["N", 0.6612, 0.6666, 0.0126], ["N", 0.8317, 0.0015, 0.015], ["N", 0.6626, 0.165, 0.0145], ["N", 0.8292, 0.4976, 0.0138], ["N", 0.9959, 0.8309, 0.0145], ["N", 0.9967, 0.333, 0.0145], ["Ga", 0.1649, 0.6663, 0.055], ["Ga", 0.3333, 0.9996, 0.0548], ["Ga", 0.167, 0.1667, 0.0547], ["Ga", 0.3329, 0.4999, 0.0556], ["Ga", 0.4992, 0.8341, 0.0557], ["Ga", 0.4994, 0.3335, 0.0551], ["Ga", 0.6657, 0.6666, 0.0551], ["Ga", 0.8334, 0.0004, 0.056], ["Ga", 0.6658, 0.1661, 0.0557], ["Ga", 0.8332, 0.4995, 0.0554], ["Ga", 0.9999, 0.833, 0.0557], ["Ga", 0.9997, 0.3337, 0.0557], ["N", 0.0, 0.5, 0.0692], ["N", 0.1667, 0.8333, 0.0692], ["N", 0.0, 0.0, 0.0692], ["N", 0.1667, 0.3333, 0.0692], ["N", 0.3333, 0.6667, 0.0692], ["N", 0.3333, 0.1667, 0.0692], ["N", 0.5, 0.5, 0.0692], ["N", 0.6667, 0.8333, 0.0692], ["N", 0.5, 0.0, 0.0692], ["N", 0.6667, 0.3333, 0.0692], ["N", 0.8333, 0.6667, 0.0692], ["N", 0.8333, 0.1667, 0.0692], ["Ga", 0.0, 0.5, 0.111], ["Ga", 0.1667, 0.8333, 0.111], ["Ga", 0.0, 0.0, 0.111], ["Ga", 0.1667, 0.3333, 0.111], ["Ga", 0.3333, 0.6667, 0.111], ["Ga", 0.3333, 0.1667, 0.111], ["Ga", 0.5, 0.5, 0.111], ["Ga", 0.6667, 0.8333, 0.111], ["Ga", 0.5, 0.0, 0.111], ["Ga", 0.6667, 0.3333, 0.111], ["Ga", 0.8333, 0.6667, 0.111], ["Ga", 0.8333, 0.1667, 0.111], ["N", 0.1667, 0.6667, 0.1246], ["N", 0.3333, 1.0, 0.1246], ["N", 0.1667, 0.1667, 0.1246], ["N", 0.3333, 0.5, 0.1246], ["N", 0.5, 0.8333, 0.1246], ["N", 0.5, 0.3333, 0.1246], ["N", 0.6667, 0.6667, 0.1246], ["N", 0.8333, 1.0, 0.1246], ["N", 0.6667, 0.1667, 0.1246], ["N", 0.8333, 0.5, 0.1246], ["N", 0.0, 0.8333, 0.1246], ["N", 1.0, 0.3333, 0.1246], ["Ga", 0.1667, 0.6667, 0.1664], ["Ga", 0.3333, 1.0, 0.1664], ["Ga", 0.1667, 0.1667, 0.1664], ["Ga", 0.3333, 0.5, 0.1664], ["Ga", 0.5, 0.8333, 0.1664], ["Ga", 0.5, 0.3333, 0.1664], ["Ga", 0.6667, 0.6667, 0.1664], ["Ga", 0.8333, 1.0, 0.1664], ["Ga", 0.6667, 0.1667, 0.1664], ["Ga", 0.8333, 0.5, 0.1664], ["Ga", 0.0, 0.8333, 0.1664], ["Ga", 1.0, 0.3333, 0.1664], ["N", 0.0, 0.5, 0.1801], ["N", 0.1667, 0.8333, 0.1801], ["N", 0.0, 0.0, 0.1801], ["N", 0.1667, 0.3333, 0.1801], ["N", 0.3333, 0.6667, 0.1801], ["N", 0.3333, 0.1667, 0.1801], ["N", 0.5, 0.5, 0.1801], ["N", 0.6667, 0.8333, 0.1801], ["N", 0.5, 0.0, 0.1801], ["N", 0.6667, 0.3333, 0.1801], ["N", 0.8333, 0.6667, 0.1801], ["N", 0.8333, 0.1667, 0.1801], ["Ga", 0.0, 0.5, 0.2219], ["Ga", 0.1667, 0.8333, 0.2219], ["Ga", 0.0, 0.0, 0.2219], ["Ga", 0.1667, 0.3333, 0.2219], ["Ga", 0.3333, 0.6667, 0.2219], ["Ga", 0.3333, 0.1667, 0.2219], ["Ga", 0.5, 0.5, 0.2219], ["Ga", 0.6667, 0.8333, 0.2219], ["Ga", 0.5, 0.0, 0.2219], ["Ga", 0.6667, 0.3333, 0.2219], ["Ga", 0.8333, 0.6667, 0.2219], ["Ga", 0.8333, 0.1667, 0.2219], ["N", 0.1667, 0.6667, 0.2356], ["N", 0.3333, 1.0, 0.2356], ["N", 0.1667, 0.1667, 0.2356], ["N", 0.3333, 0.5, 0.2356], ["N", 0.5, 0.8333, 0.2356], ["N", 0.5, 0.3333, 0.2356], ["N", 0.6667, 0.6667, 0.2356], ["N", 0.8333, 1.0, 0.2356], ["N", 0.6667, 0.1667, 0.2356], ["N", 0.8333, 0.5, 0.2356], ["N", 0.0, 0.8333, 0.2356], ["N", 1.0, 0.3333, 0.2356], ["H", 0.3333, 1.0, 0.2574], ["H", 0.1667, 0.1667, 0.2574], ["H", 0.3333, 0.5, 0.2574], ["H", 0.5, 0.8333, 0.2574], ["H", 0.6667, 0.6667, 0.2574], ["H", 0.6667, 0.1667, 0.2574], ["H", 0.8333, 0.5, 0.2574], ["H", 0.0, 0.8333, 0.2574], ["H", 1.0, 0.3333, 0.2574], ["O", 0.9572, 0.0772, 0.8502], ["O", 0.1842, 0.8325, 0.8909], ["Ta", 0.5119, 0.1838, 0.9358], ["Ta", 0.6263, 0.0168, 0.8328], ["Ta", 0.9937, 0.6923, 0.6654], ["Sc", 0.4732, 0.6591, 0.7909], ["O", 0.881, 0.3791, 0.9099], ["Ta", 0.9614, 0.2246, 0.8296], ["O", 0.7802, 0.2204, 0.8397], ["O", 0.6906, 0.9117, 0.8529], ["O", 0.4331, 0.2857, 0.7659], ["Ta", 0.1392, 0.497, 0.6627], ["O", 0.521, 0.0818, 0.8005], ["O", 0.8367, 0.1787, 0.9622], ["O", 0.1233, 0.9337, 0.8489], ["O", 0.4408, 0.456, 0.7128], ["O", 0.3822, 0.4083, 0.8696], ["O", 0.4268, 0.1911, 0.8477], ["O", 0.2026, 0.2553, 0.7481], ["O", 0.366, 0.1624, 0.9602], ["Ta", 0.1292, 0.9189, 0.8079], ["O", 0.6589, 0.8854, 0.9647], ["O", 0.2236, 0.1709, 0.6914], ["O", 0.1336, 0.6623, 0.6823], ["O", 0.262, 0.6153, 0.8498], ["O", 0.0123, 0.5432, 0.6375], ["O", 0.9515, 0.3607, 0.6786], ["O", 0.1521, 0.3596, 0.9609], ["O", 0.5541, 0.5115, 0.6387], ["O", 0.0471, 0.862, 0.6834], ["Sc", 0.346, 0.8342, 0.6612], ["O", 0.1528, 0.419, 0.9115], ["O", 0.9125, 0.6615, 0.9106], ["Sc", 0.8154, 0.4271, 0.8353], ["O", 0.9609, 0.9526, 0.9625], ["O", 0.395, 0.1462, 0.9006], ["Sc", 0.3275, 0.9968, 0.8669], ["O", 0.8053, 0.0478, 0.8081], ["O", 0.2764, 0.863, 0.8243], ["O", 0.7204, 0.3869, 0.7973], ["O", 0.8664, 0.6988, 0.6344], ["O", 0.2347, 0.1251, 0.8066], ["O", 0.6648, 0.7251, 0.8063], ["Ta", 0.3443, 0.2744, 0.7217], ["O", 0.3912, 0.6012, 0.9056], ["Ta", 0.2559, 0.28, 0.787], ["O", 0.6605, 0.3266, 0.9614], ["O", 0.8547, 0.8012, 0.857], ["O", 0.5045, 0.9949, 0.8605], ["O", 0.1505, 0.3695, 0.6384], ["O", 0.4575, 0.1933, 0.7163], ["O", 0.6545, 0.1163, 0.6912], ["O", 0.454, 0.8247, 0.6985], ["O", 0.8261, 0.1454, 0.6371], ["O", 0.6389, 0.1954, 0.7468], ["Ta", 0.4499, 0.6551, 0.7095], ["O", 0.2989, 0.6525, 0.6394], ["O", 0.517, 0.8573, 0.8066], ["Ta", 0.9825, 0.8215, 0.9421], ["O", 0.9926, 0.9146, 0.9056], ["O", 0.3373, 0.9799, 0.6877], ["Ta", 0.9727, 0.3208, 0.9334], ["O", 0.2709, 0.5312, 0.693], ["Ta", 0.6929, 0.0188, 0.9361], ["Ta", 0.263, 0.4838, 0.8752], ["O", 0.4456, 0.9303, 0.7478], ["Sc", 0.8021, 0.4784, 0.9332], ["Ta", 0.1345, 0.6336, 0.821], ["O", 0.3681, 0.4581, 0.8013], ["O", 0.6185, 0.6979, 0.6914], ["Ta", 0.6944, 0.6586, 0.6582], ["O", 0.3359, 0.1439, 0.638], ["O", 0.4682, 0.6712, 0.7487], ["Ta", 0.5773, 0.2452, 0.7774], ["O", 0.6828, 0.8916, 0.9093], ["O", 0.242, 0.938, 0.7744], ["O", 0.9923, 0.6194, 0.8534], ["O", 0.3206, 0.6628, 0.9621], ["O", 0.6213, 0.1184, 0.9146], ["O", 0.4929, 0.9703, 0.638], ["O", 0.5235, 0.0303, 0.96], ["Ta", 0.8084, 0.8769, 0.8239], ["O", 0.9636, 0.4622, 0.9597], ["Ta", 0.7778, 0.2372, 0.6624], ["Ta", 0.4899, 0.04, 0.7131], ["O", 0.4535, 0.4944, 0.9603], ["Ta", 0.0081, 0.7726, 0.8769], ["Ta", 0.4976, 0.3241, 0.8755], ["O", 0.6962, 0.8042, 0.6378], ["Ta", 0.3744, 0.8845, 0.7852], ["O", 0.037, 0.7111, 0.8022], ["O", 0.836, 0.6563, 0.9613], ["O", 0.6719, 0.4322, 0.8587], ["O", 0.9593, 0.9104, 0.7991], ["O", 0.8922, 0.1355, 0.9151], ["O", 0.137, 0.8346, 0.9598], ["Sc", 0.8556, 0.9689, 0.8873], ["O", 0.6016, 0.3687, 0.9135], ["O", 0.0951, 0.3387, 0.8586], ["O", 0.813, 0.601, 0.6819], ["O", 0.0801, 0.2559, 0.7985], ["Ta", 0.1872, 0.032, 0.6623], ["O", 0.0499, 0.0255, 0.6389], ["O", 0.7079, 0.323, 0.6393], ["Ta", 0.3205, 0.5221, 0.9421], ["O", 0.27, 0.6785, 0.7891], ["O", 0.1716, 0.8476, 0.6393], ["O", 0.0061, 0.442, 0.8177]]}, "definitions": "The barrier for holes is the channel's valence edge less the insulator's, and that for electrons is the insulator's conduction edge less the channel's. By our own rule, the glass's valence edge passes over one filled level for every 20 anions, which in oxides usually puts it 0.2 to 0.7 eV under the highest, and with nitrogen can put it further. Its conduction edge passes over up to as many empty levels that are spread over fewer than ten atoms.", "run_times": ["r²SCAN and HSE06 on the channel's crystal (4 atoms): 11 s on 16 vCPUs (Intel Xeon).", "melt, quench and vibrations of the glass with PET-MAD, 6 runs (99 atoms): 1,970 to 3,091 s each on 4 vCPUs (AMD EPYC).", "r²SCAN relaxation of the glass in the DFT code, 6 runs (99 atoms): 125 to 1,124 s each on 16 vCPUs (AMD EPYC, Intel Xeon).", "levels of the glass in the DFT code, once with HSE06 and twice with dielectric-dependent PBE0, 6 runs (99 atoms): 198 to 1,037 s each on 16 vCPUs (AMD EPYC, Intel Xeon).", "melt and quench of the insulator on the channel with PET-MAD, 10 runs (276 atoms): 581 to 1,950 s each on 16 vCPUs (AMD EPYC, Intel Xeon).", "r²SCAN relaxation of the stack in the DFT code, 10 runs (366 atoms): 359 to 1,039 s each on 16 vCPUs (AMD EPYC, Intel Xeon)."]}